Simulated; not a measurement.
{"material": "amorphous Zr₄₅Hf₃₇La₁₈ oxynitride with 37% N", "family": "amorphous high-κ oxides", "design": {"base": "Zr", "second": "Hf", "second_percent": 37, "third": "La", "third_percent": 18, "fourth": null, "fourth_percent": 0, "nitrogen": 37}, "nominal_atomic_percent": {"Hf": 14.17, "La": 6.89, "N": 22.83, "O": 38.88, "Zr": 17.23}, "method": "One cell of this glass, which learned potentials quenched from the melt and DFT then relaxed. One cell's values scatter about the glass's. Springs kept the hot anions from pairing. So fast a quench leaves more disorder than a real glass has, and the composition may really crystallise or unmix. VASP then calculated the cells in r²SCAN+rVV10 at one k-point, without spin. A cell counts as relaxed if no force is over 0.15 eV/Å. A learned potential proposes how the ions follow a strain or a field, and directions in which it slides are pinned. That can leave one cell's modulus a fifth too high. The moduli are Voigt's averages, an upper bound. Neighbours are counted within 1.32 times the cation's usual distance to its three nearest anions, and their means are over the cations. The mean bond length averages each kind of bond's median. The formation energy is from the elements' crystals and molecules, whose runs had their own cutoff and k-meshes, with no correction. The electrons' responses are plain r²SCAN's. The spectrum is of independent electrons on a finer mesh, with the empty bands raised by HSE06's shift. Tauc's line is fitted where α is 30,000 to 200,000 per cm, and no gap is given where it ends well below the cells' lowest transitions. The index is at 633 nm, from ε∞ in a finite field, with that spectrum's dispersion.", "check_against_measurements": {"summary": "Against measurements on dense films and bulk glasses of oxides and oxynitrides, this method's mean error, and its root-mean-square error in a change, were: density 1% low and 5% (45 cases); Young's modulus 18% low and 21% (29 cases); index 1% high and 3% (34 cases); dielectric constant κ 3% low and 37% (76 cases); Tauc gap 13% low and 23% (31 cases, and 1 with no value). Over amorphous materials of all sorts, they were 1% high and 2% for 50 bond lengths, and 1% high and 13% for 53 coordination numbers. No formation energy or thermal conductivity was compared.", "properties": {"density": {"bar": "met", "least_change_taken_as_resolved": "12%"}, "Young's modulus": {"bar": "missed, with an error in a change of 21% (23% among films), against a bar of 11% and 64% for predicting no change", "least_change_taken_as_resolved": "26%"}, "refractive index": {"bar": "missed, with an error in a change of 4.1% among films, against a bar of 3.5% and 19% for predicting no change", "least_change_taken_as_resolved": "7%"}, "dielectric constant κ": {"bar": "missed, with an error in a change of 37% (45% among films), against a bar of 15% and 90% for predicting no change", "least_change_taken_as_resolved": "57%"}, "Tauc gap": {"bar": "missed, with an error in a change of 23%, against a bar of 9% and 39% for predicting no change", "least_change_taken_as_resolved": "26%"}, "mean bond length": {"bar": "missed, with an error in a change of 2.7% among films, against a bar of 2% and 22% for predicting no change", "least_change_taken_as_resolved": "4%"}, "mean coordination number": {"bar": "missed, with an error in a change of 13% (15% among films), against a bar of 10% and 69% for predicting no change", "least_change_taken_as_resolved": "17%"}}}, "known_limit": "In the comparison with measurements, five of nine films with much La or Zr had a calculated κ of 1.6 to 1.8 times the measured one, though two of LaLuO₃ had a third too little. So a rise in κ that comes from adding either may not be real.", "atoms_in_the_cell": {"Hf": 14, "La": 7, "N": 23, "O": 38, "Zr": 17}, "density_g_per_cm3": 7.249, "youngs_modulus_gpa": 137.04, "mean_coordination": 5.974, "mean_bond_length_angstrom": 2.216, "formation_energy_ev_per_atom": -2.924, "static_dielectric_constant": 26.695, "refractive_index": 2.417, "tauc_gap_ev": 3.375, "bulk_modulus_gpa": 129.626, "shear_modulus_gpa": 51.76, "electronic_dielectric_constant": 5.492, "hse06_gap_between_levels_at_gamma_ev": 3.379, "failures": [], "structure_from_the_learned_potential": {"cubic_cell_side_angstrom": 11.097, "positions_angstrom": {"Hf": [[3.374, 0.117, 2.547], [9.839, 9.465, 3.331], [3.506, 9.844, 8.507], [7.808, 3.038, 4.238], [7.268, 7.218, 10.635], [5.054, 7.183, 8.094], [7.353, 3.75, 1.158], [1.866, 8.173, 2.757], [4.802, 5.434, 5.525], [7.085, 8.637, 6.06], [0.653, 9.39, 6.192], [7.159, 4.967, 7.521], [1.749, 6.073, 5.422], [4.109, 8.961, 5.369]], "La": [[1.743, 3.159, 0.212], [1.811, 6.987, 10.232], [8.948, 0.619, 0.696], [7.02, 6.727, 3.11], [10.705, 5.339, 2.526], [10.487, 3.826, 6.881], [5.754, 1.147, 6.578]], "N": [[4.775, 0.892, 3.971], [2.644, 10.001, 6.448], [7.414, 2.039, 2.438], [6.52, 3.056, 7.774], [6.385, 7.751, 1.244], [2.082, 1.401, 3.851], [6.38, 5.956, 9.264], [3.003, 4.457, 5.185], [10.69, 10.65, 4.901], [7.597, 0.527, 9.855], [5.19, 10.804, 1.42], [3.724, 2.126, 6.265], [4.437, 5.096, 7.671], [6.084, 2.897, 10.735], [6.326, 6.707, 6.301], [2.039, 0.146, 8.984], [5.304, 9.19, 7.148], [5.659, 8.529, 9.822], [1.056, 2.168, 6.989], [8.754, 8.058, 4.598], [10.574, 10.339, 7.684], [8.823, 4.437, 8.557], [3.55, 2.822, 9.436]], "O": [[8.427, 8.792, 9.935], [3.474, 5.238, 10.97], [1.851, 9.988, 1.766], [1.313, 8.097, 4.717], [8.419, 4.88, 5.797], [3.169, 9.411, 10.509], [10.625, 6.609, 9.404], [8.324, 4.558, 2.95], [1.937, 6.112, 3.102], [0.091, 3.046, 2.221], [10.943, 8.071, 2.371], [3.45, 9.347, 3.502], [3.541, 7.127, 5.859], [3.376, 3.653, 2.283], [0.221, 3.316, 9.44], [8.539, 7.757, 7.438], [9.386, 1.773, 7.761], [8.173, 10.116, 2.491], [5.841, 3.71, 4.725], [4.838, 6.304, 3.64], [5.016, 0.149, 8.898], [3.147, 7.78, 8.499], [11.084, 0.861, 10.701], [7.553, 1.059, 5.036], [1.405, 5.145, 7.221], [5.843, 5.027, 1.525], [0.557, 5.241, 0.42], [7.737, 10.392, 7.036], [3.247, 7.523, 1.305], [2.94, 1.101, 0.687], [11.083, 7.636, 6.925], [8.891, 3.037, 11.048], [9.764, 2.368, 4.854], [10.921, 5.561, 4.948], [0.391, 8.972, 10.236], [8.501, 5.662, 0.407], [6.04, 9.297, 4.455], [10.576, 0.066, 2.29]], "Zr": [[9.976, 4.806, 10.178], [6.46, 0.163, 3.068], [3.905, 5.56, 1.952], [0.047, 1.531, 3.493], [1.482, 10.55, 10.914], [2.207, 0.933, 5.924], [4.656, 1.387, 10.505], [0.272, 1.119, 8.648], [7.845, 2.499, 9.207], [9.46, 6.737, 5.899], [9.296, 0.43, 6.258], [3.844, 2.814, 4.114], [6.878, 10.015, 8.97], [2.851, 3.64, 7.426], [4.918, 4.39, 9.747], [10.089, 8.475, 8.759], [4.83, 8.88, 0.636]]}}, "structure_relaxed_by_dft": {"cubic_cell_side_angstrom": 11.089, "positions_angstrom": {"Hf": [[3.377, 0.12, 2.527], [9.817, 9.467, 3.324], [3.556, 9.801, 8.519], [7.812, 3.062, 4.282], [7.227, 7.181, 10.617], [5.041, 7.131, 8.034], [7.331, 3.741, 1.144], [1.898, 8.174, 2.771], [4.848, 5.385, 5.478], [7.035, 8.658, 6.02], [0.635, 9.392, 6.202], [7.078, 4.825, 7.465], [1.783, 6.076, 5.438], [4.012, 8.922, 5.345]], "La": [[1.664, 3.175, 0.277], [1.766, 6.991, 10.224], [8.969, 0.665, 0.73], [7.03, 6.794, 3.082], [10.654, 5.394, 2.576], [10.507, 3.88, 6.928], [5.728, 1.027, 6.465]], "N": [[4.776, 0.914, 3.924], [2.66, 10.016, 6.483], [7.433, 2.063, 2.42], [6.658, 2.843, 7.603], [6.327, 7.742, 1.224], [2.073, 1.384, 3.899], [6.332, 5.913, 9.263], [3.025, 4.468, 5.177], [10.653, 10.613, 4.907], [7.763, 0.459, 9.822], [5.171, 10.833, 1.363], [3.718, 2.125, 6.274], [4.591, 4.987, 7.629], [6.102, 2.818, 10.661], [6.44, 6.654, 6.218], [2.097, 0.161, 8.998], [5.273, 9.133, 7.097], [5.63, 8.531, 9.77], [1.072, 2.222, 7.03], [8.748, 8.033, 4.576], [10.623, 10.377, 7.691], [8.748, 4.468, 8.559], [3.538, 2.89, 9.48]], "O": [[8.42, 8.727, 9.967], [3.298, 5.239, 10.969], [1.846, 9.974, 1.779], [1.597, 8.145, 4.794], [8.4, 4.755, 5.766], [3.121, 9.35, 10.494], [10.595, 6.607, 9.365], [8.222, 4.597, 2.942], [1.927, 6.11, 3.136], [0.057, 3.07, 2.288], [10.955, 8.045, 2.465], [3.531, 9.336, 3.426], [3.644, 7.052, 5.931], [3.331, 3.644, 2.272], [0.192, 3.386, 9.452], [8.491, 7.906, 7.444], [9.465, 1.79, 7.785], [8.161, 10.098, 2.457], [5.842, 3.671, 4.711], [4.868, 6.236, 3.576], [5.074, 0.128, 8.883], [3.152, 7.722, 8.492], [0.056, 0.952, 10.734], [7.567, 1.045, 4.961], [1.485, 5.171, 7.252], [5.696, 4.974, 1.17], [0.468, 5.277, 0.473], [7.711, 10.434, 6.987], [3.207, 7.507, 1.301], [2.891, 1.105, 0.702], [11.02, 7.657, 6.898], [8.864, 3.061, 11.048], [9.772, 2.343, 4.921], [10.9, 5.633, 5.011], [0.355, 9.001, 10.263], [8.461, 5.699, 0.441], [6.005, 9.321, 4.425], [10.594, 0.059, 2.298]], "Zr": [[9.922, 4.824, 10.188], [6.468, 0.192, 3.023], [3.844, 5.56, 1.923], [0.046, 1.53, 3.528], [1.492, 10.569, 10.921], [2.198, 0.947, 6.003], [4.574, 1.382, 10.445], [0.301, 1.165, 8.675], [7.846, 2.425, 9.176], [9.331, 6.722, 5.952], [9.288, 0.486, 6.256], [3.768, 2.8, 4.103], [6.949, 9.98, 8.95], [2.921, 3.663, 7.466], [4.924, 4.433, 9.948], [10.083, 8.492, 8.776], [4.801, 8.893, 0.617]]}}, "run_times": ["melt and quench on the learned potential PET-MAD-S 1.6 (with VASP's single points, to correct its pressure), 6 runs (99 to 102 atoms): 7,377 to 8,803 s each on 4 vCPUs (AMD EPYC).", "r²SCAN+rVV10 relaxation in VASP, 6 runs (99 to 102 atoms): 685 to 5,084 s each on 16 vCPUs (AMD EPYC).", "r²SCAN response to a field in VASP, 4 runs (99 to 102 atoms): 2,117 to 4,347 s each on 16 vCPUs (AMD EPYC, Intel Xeon).", "r²SCAN+rVV10 force constants in VASP, 4 runs (99 to 102 atoms): 835 to 1,243 s each on 16 vCPUs (AMD EPYC, Intel Xeon).", "r²SCAN+rVV10 elastic constants in VASP, 6 runs (99 to 102 atoms): 977 to 2,740 s each on 16 vCPUs (AMD EPYC).", "HSE06 levels in VASP, 4 runs (99 to 102 atoms): 394 to 688 s each on 16 vCPUs (AMD EPYC).", "r²SCAN optical spectrum in VASP, 4 runs (99 to 102 atoms): 1,211 to 1,497 s each on 16 vCPUs (AMD EPYC)."]}